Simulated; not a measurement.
{"material": "amorphous Tm₂O₃ on 4H-SiC", "family": "amorphous insulators on GaN and silicon carbide", "design": {"channel": "4H-SiC", "host": "Tm", "guest": null, "share": 0.5, "nitrogen": 0}, "what": "one periodic stack of amorphous Tm₂O₃ and 4H-SiC(0001), with two interfaces", "formula": "Tm36C120H24O66Si120", "method": "Quenched from the melt with the learned potential PET-MAD, and partly relaxed in r²SCAN (our DFT code) with the channel's inner planes held. The barriers use this stack's line-up, HSE06 edges for the channel, and dielectric-dependent PBE0 edges for the vibrating glass. The channel is two mirrored halves, whose backs are capped with hydrogen and face each other across a gap.", "check_against_measurements": {"summary": "Barriers for holes were compared with 18 photoemission values from three groups, mostly of simple oxides on GaN. A change of insulator within one group's values was 0.63 eV off, against 1.03 eV for predicting no change, but among the metal oxides alone it was hardly better than predicting no change. Barriers for electrons failed the same check (1.6 eV off, no better than no change), and oxynitrides, the interface's own dipole and the other properties are unchecked.", "properties": {"barrier for holes": {"bar": "missed, with an error in a change of 0.63 eV, where 0.5 was allowed and predicting no change gives 1.03", "least_change_taken_as_resolved": "0.65 eV"}}, "failed": {"barrier for electrons": "an error in a change of 1.63 eV, against a bar of 0.50 and 1.60 for predicting no change"}}, "known_limit": "Against 12 measured cases on GaN and SiC, ten of this method's conduction edges were within about 0.8 eV, as often high as low. MgO's was about 3 eV too low, and that of an oxide of Al and Ti 1.5 eV too high. So a change in the barrier for electrons between insulators was no better than predicting none. Where our DFT code holds a lanthanide's 4f shell in the core, it uses pslibrary's PAW files with an added f projector. That projector was set by agreement with VASP, so a repeat in VASP isn't wholly independent.", "caveats": ["The learned potential treated Tm as Lu. DFT has Tm with its 4f shell in the core, so the edges leave out any 4f levels.", "By our own rule, a cell is partly crystallised if its cations' strongest Bragg peak is over half a perfect crystal's. Glassy ones have 0.15 to 0.4 of it, and some lie between.", "The hybrid's gaps of these glasses can miss those of real films by about 2 eV either way. Silica's is 9.9 eV against a measured 8.9 (Afanas'ev and Stesmans, 2000), and MgO's barriers on GaN are 2.3 eV for holes and 0.1 for electrons, against a measured 1.2 and 2.8 (Supardan and colleagues, 2019)."], "quench_ps": 13.8, "partly_crystallised": false, "strongest_bragg_peak_of_the_cations": 0.485, "barriers_ev": {"electrons": -0.016, "holes": 2.538}, "r2scan_gap_at_one_k_point_ev": 2.169, "largest_force_left_ev_angstrom": 0.068, "structure_from_learned_potential": {"lattice_angstrom": [[9.228, 5.328, 0.0], [-9.228, 5.328, 0.0], [0.0, 0.0, 44.458]], "sites_fractional": [["Si", 0.0028, 0.5085, 0.616], ["Si", 0.1674, 0.8421, 0.6151], ["Si", 0.9978, 0.0009, 0.6166], ["Si", 0.1631, 0.3383, 0.6172], ["Si", 0.3321, 0.6724, 0.6183], ["Si", 0.3295, 0.172, 0.6166], ["Si", 0.4999, 0.5013, 0.6178], ["Si", 0.6667, 0.8335, 0.6164], ["Si", 0.4953, 0.0052, 0.6154], ["Si", 0.6692, 0.3325, 0.6159], ["Si", 0.833, 0.6674, 0.6162], ["Si", 0.8336, 0.1676, 0.6144], ["C", 0.169, 0.6734, 0.6023], ["C", 0.3323, 0.0069, 0.6013], ["C", 0.1629, 0.1701, 0.6025], ["C", 0.3334, 0.5044, 0.6039], ["C", 0.4997, 0.8368, 0.6034], ["C", 0.5009, 0.3356, 0.6031], ["C", 0.6656, 0.6674, 0.6026], ["C", 0.832, 0.9994, 0.6019], ["C", 0.6658, 0.1661, 0.6013], ["C", 0.8338, 0.5021, 0.602], ["C", 0.9978, 0.8353, 0.602], ["C", 0.9987, 0.3384, 0.602], ["Si", 0.1673, 0.6677, 0.5598], ["Si", 0.3332, 0.0014, 0.5593], ["Si", 0.1659, 0.1672, 0.56], ["Si", 0.3334, 0.5009, 0.5606], ["Si", 0.4998, 0.8336, 0.5602], ["Si", 0.5, 0.3338, 0.5602], ["Si", 0.6662, 0.6666, 0.5599], ["Si", 0.833, 0.9994, 0.5595], ["Si", 0.6663, 0.1665, 0.5593], ["Si", 0.8334, 0.5003, 0.5597], ["Si", 0.9994, 0.8336, 0.5597], ["Si", 1.0, 0.3344, 0.5597], ["C", 0.1667, 0.5, 0.5457], ["C", 0.3333, 0.8333, 0.5457], ["C", 0.1667, 1.0, 0.5457], ["C", 0.3333, 0.3333, 0.5457], ["C", 0.5, 0.6667, 0.5457], ["C", 0.5, 0.1667, 0.5457], ["C", 0.6667, 0.5, 0.5457], ["C", 0.8333, 0.8333, 0.5457], ["C", 0.6667, 1.0, 0.5457], ["C", 0.8333, 0.3333, 0.5457], ["C", 0.0, 0.6667, 0.5457], ["C", 0.0, 0.1667, 0.5457], ["Si", 0.1667, 0.5, 0.5031], ["Si", 0.3333, 0.8333, 0.5031], ["Si", 0.1667, 1.0, 0.5031], ["Si", 0.3333, 0.3333, 0.5031], ["Si", 0.5, 0.6667, 0.5031], ["Si", 0.5, 0.1667, 0.5031], ["Si", 0.6667, 0.5, 0.5031], ["Si", 0.8333, 0.8333, 0.5031], ["Si", 0.6667, 1.0, 0.5031], ["Si", 0.8333, 0.3333, 0.5031], ["Si", 0.0, 0.6667, 0.5031], ["Si", 0.0, 0.1667, 0.5031], ["C", 0.1667, 0.6667, 0.489], ["C", 0.3333, 0.0, 0.489], ["C", 0.1667, 0.1667, 0.489], ["C", 0.3333, 0.5, 0.489], ["C", 0.5, 0.8333, 0.489], ["C", 0.5, 0.3333, 0.489], ["C", 0.6667, 0.6667, 0.489], ["C", 0.8333, 0.0, 0.489], ["C", 0.6667, 0.1667, 0.489], ["C", 0.8333, 0.5, 0.489], ["C", 0.0, 0.8333, 0.489], ["C", 0.0, 0.3333, 0.489], ["Si", 0.1667, 0.6667, 0.4465], ["Si", 0.3333, 0.0, 0.4465], ["Si", 0.1667, 0.1667, 0.4465], ["Si", 0.3333, 0.5, 0.4465], ["Si", 0.5, 0.8333, 0.4465], ["Si", 0.5, 0.3333, 0.4465], ["Si", 0.6667, 0.6667, 0.4465], ["Si", 0.8333, 0.0, 0.4465], ["Si", 0.6667, 0.1667, 0.4465], ["Si", 0.8333, 0.5, 0.4465], ["Si", 0.0, 0.8333, 0.4465], ["Si", 0.0, 0.3333, 0.4465], ["C", 1.0, 0.5, 0.4325], ["C", 0.1667, 0.8333, 0.4325], ["C", 0.0, 0.0, 0.4325], ["C", 0.1667, 0.3333, 0.4325], ["C", 0.3333, 0.6667, 0.4325], ["C", 0.3333, 0.1667, 0.4325], ["C", 0.5, 0.5, 0.4325], ["C", 0.6667, 0.8333, 0.4325], ["C", 0.5, 1.0, 0.4325], ["C", 0.6667, 0.3333, 0.4325], ["C", 0.8333, 0.6667, 0.4325], ["C", 0.8333, 0.1667, 0.4325], ["Si", 1.0, 0.5, 0.3899], ["Si", 0.1667, 0.8333, 0.3899], ["Si", 0.0, 0.0, 0.3899], ["Si", 0.1667, 0.3333, 0.3899], ["Si", 0.3333, 0.6667, 0.3899], ["Si", 0.3333, 0.1667, 0.3899], ["Si", 0.5, 0.5, 0.3899], ["Si", 0.6667, 0.8333, 0.3899], ["Si", 0.5, 1.0, 0.3899], ["Si", 0.6667, 0.3333, 0.3899], ["Si", 0.8333, 0.6667, 0.3899], ["Si", 0.8333, 0.1667, 0.3899], ["C", 0.1667, 0.6667, 0.3757], ["C", 0.3333, 0.0, 0.3757], ["C", 0.1667, 0.1667, 0.3757], ["C", 0.3333, 0.5, 0.3757], ["C", 0.5, 0.8333, 0.3757], ["C", 0.5, 0.3333, 0.3757], ["C", 0.6667, 0.6667, 0.3757], ["C", 0.8333, 0.0, 0.3757], ["C", 0.6667, 0.1667, 0.3757], ["C", 0.8333, 0.5, 0.3757], ["C", 0.0, 0.8333, 0.3757], ["C", 0.0, 0.3333, 0.3757], ["H", 0.1667, 0.6667, 0.3516], ["H", 0.3333, 0.0, 0.3516], ["H", 0.1667, 0.1667, 0.3516], ["H", 0.3333, 0.5, 0.3516], ["H", 0.5, 0.8333, 0.3516], ["H", 0.5, 0.3333, 0.3516], ["H", 0.6667, 0.6667, 0.3516], ["H", 0.8333, 0.0, 0.3516], ["H", 0.6667, 0.1667, 0.3516], ["H", 0.8333, 0.5, 0.3516], ["H", 0.0, 0.8333, 0.3516], ["H", 0.0, 0.3333, 0.3516], ["Si", 0.9984, 0.5069, 0.9994], ["Si", 0.1686, 0.8369, 0.9985], ["Si", 0.0067, 0.0061, 0.9988], ["Si", 0.165, 0.339, 0.9998], ["Si", 0.3312, 0.6698, 0.0003], ["Si", 0.3345, 0.1682, 0.001], ["Si", 0.4931, 0.501, 0.9998], ["Si", 0.6615, 0.8326, 0.9999], ["Si", 0.4994, 0.002, 0.0007], ["Si", 0.6672, 0.3414, 0.9988], ["Si", 0.8275, 0.6668, 0.0012], ["Si", 0.8324, 0.1669, 0.9967], ["C", 0.1659, 0.6704, 0.0143], ["C", 0.3328, 0.0013, 0.0145], ["C", 0.1684, 0.1719, 0.014], ["C", 0.3303, 0.503, 0.0146], ["C", 0.499, 0.8356, 0.0145], ["C", 0.4997, 0.3368, 0.0141], ["C", 0.6614, 0.6673, 0.0143], ["C", 0.8338, 0.0005, 0.0124], ["C", 0.6677, 0.1716, 0.0125], ["C", 0.8317, 0.5026, 0.0146], ["C", 0.9998, 0.8357, 0.0131], ["C", 0.9962, 0.3357, 0.0128], ["Si", 0.1664, 0.6673, 0.0565], ["Si", 0.333, 0.9998, 0.0567], ["Si", 0.1667, 0.1676, 0.0565], ["Si", 0.3327, 0.5004, 0.0567], ["Si", 0.4999, 0.8336, 0.0568], ["Si", 0.5002, 0.334, 0.0565], ["Si", 0.6656, 0.6668, 0.0567], ["Si", 0.8336, 0.0002, 0.0557], ["Si", 0.6675, 0.168, 0.0558], ["Si", 0.833, 0.5, 0.0567], ["Si", 0.0002, 0.8339, 0.0561], ["Si", 0.9989, 0.3335, 0.0558], ["C", 0.1667, 0.5, 0.0707], ["C", 0.3333, 0.8333, 0.0707], ["C", 0.1667, 1.0, 0.0707], ["C", 0.3333, 0.3333, 0.0707], ["C", 0.5, 0.6667, 0.0707], ["C", 0.5, 0.1667, 0.0707], ["C", 0.6667, 0.5, 0.0707], ["C", 0.8333, 0.8333, 0.0707], ["C", 0.6667, 1.0, 0.0707], ["C", 0.8333, 0.3333, 0.0707], ["C", 0.0, 0.6667, 0.0707], ["C", 0.0, 0.1667, 0.0707], ["Si", 0.1667, 0.5, 0.1133], ["Si", 0.3333, 0.8333, 0.1133], ["Si", 0.1667, 1.0, 0.1133], ["Si", 0.3333, 0.3333, 0.1133], ["Si", 0.5, 0.6667, 0.1133], ["Si", 0.5, 0.1667, 0.1133], ["Si", 0.6667, 0.5, 0.1133], ["Si", 0.8333, 0.8333, 0.1133], ["Si", 0.6667, 1.0, 0.1133], ["Si", 0.8333, 0.3333, 0.1133], ["Si", 0.0, 0.6667, 0.1133], ["Si", 0.0, 0.1667, 0.1133], ["C", 0.1667, 0.6667, 0.1275], ["C", 0.3333, 0.0, 0.1275], ["C", 0.1667, 0.1667, 0.1275], ["C", 0.3333, 0.5, 0.1275], ["C", 0.5, 0.8333, 0.1275], ["C", 0.5, 0.3333, 0.1275], ["C", 0.6667, 0.6667, 0.1275], ["C", 0.8333, 0.0, 0.1275], ["C", 0.6667, 0.1667, 0.1275], ["C", 0.8333, 0.5, 0.1275], ["C", 0.0, 0.8333, 0.1275], ["C", 0.0, 0.3333, 0.1275], ["Si", 0.1667, 0.6667, 0.1699], ["Si", 0.3333, 0.0, 0.1699], ["Si", 0.1667, 0.1667, 0.1699], ["Si", 0.3333, 0.5, 0.1699], ["Si", 0.5, 0.8333, 0.1699], ["Si", 0.5, 0.3333, 0.1699], ["Si", 0.6667, 0.6667, 0.1699], ["Si", 0.8333, 0.0, 0.1699], ["Si", 0.6667, 0.1667, 0.1699], ["Si", 0.8333, 0.5, 0.1699], ["Si", 0.0, 0.8333, 0.1699], ["Si", 0.0, 0.3333, 0.1699], ["C", 1.0, 0.5, 0.1839], ["C", 0.1667, 0.8333, 0.1839], ["C", 0.0, 0.0, 0.1839], ["C", 0.1667, 0.3333, 0.1839], ["C", 0.3333, 0.6667, 0.1839], ["C", 0.3333, 0.1667, 0.1839], ["C", 0.5, 0.5, 0.1839], ["C", 0.6667, 0.8333, 0.1839], ["C", 0.5, 1.0, 0.1839], ["C", 0.6667, 0.3333, 0.1839], ["C", 0.8333, 0.6667, 0.1839], ["C", 0.8333, 0.1667, 0.1839], ["Si", 1.0, 0.5, 0.2265], ["Si", 0.1667, 0.8333, 0.2265], ["Si", 0.0, 0.0, 0.2265], ["Si", 0.1667, 0.3333, 0.2265], ["Si", 0.3333, 0.6667, 0.2265], ["Si", 0.3333, 0.1667, 0.2265], ["Si", 0.5, 0.5, 0.2265], ["Si", 0.6667, 0.8333, 0.2265], ["Si", 0.5, 1.0, 0.2265], ["Si", 0.6667, 0.3333, 0.2265], ["Si", 0.8333, 0.6667, 0.2265], ["Si", 0.8333, 0.1667, 0.2265], ["C", 0.1667, 0.6667, 0.2407], ["C", 0.3333, 0.0, 0.2407], ["C", 0.1667, 0.1667, 0.2407], ["C", 0.3333, 0.5, 0.2407], ["C", 0.5, 0.8333, 0.2407], ["C", 0.5, 0.3333, 0.2407], ["C", 0.6667, 0.6667, 0.2407], ["C", 0.8333, 0.0, 0.2407], ["C", 0.6667, 0.1667, 0.2407], ["C", 0.8333, 0.5, 0.2407], ["C", 0.0, 0.8333, 0.2407], ["C", 0.0, 0.3333, 0.2407], ["H", 0.1667, 0.6667, 0.2648], ["H", 0.3333, 0.0, 0.2648], ["H", 0.1667, 0.1667, 0.2648], ["H", 0.3333, 0.5, 0.2648], ["H", 0.5, 0.8333, 0.2648], ["H", 0.5, 0.3333, 0.2648], ["H", 0.6667, 0.6667, 0.2648], ["H", 0.8333, 0.0, 0.2648], ["H", 0.6667, 0.1667, 0.2648], ["H", 0.8333, 0.5, 0.2648], ["H", 0.0, 0.8333, 0.2648], ["H", 0.0, 0.3333, 0.2648], ["O", 0.1739, 0.8614, 0.6514], ["O", 0.1399, 0.0779, 0.8922], ["O", 0.3324, 0.6853, 0.6557], ["Tm", 0.1451, 0.6699, 0.811], ["Tm", 0.2652, 0.9834, 0.8756], ["O", 0.0459, 0.2912, 0.7127], ["O", 0.3031, 0.893, 0.7136], ["O", 0.5665, 0.5628, 0.8864], ["O", 0.1736, 0.8613, 0.835], ["O", 0.123, 0.6131, 0.7615], ["O", 0.3099, 0.3583, 0.8499], ["O", 0.6475, 0.8269, 0.9623], ["O", 0.9714, 0.7931, 0.7747], ["Tm", 0.0978, 0.2259, 0.8663], ["O", 0.812, 0.798, 0.8323], ["O", 0.1678, 0.3492, 0.963], ["O", 0.6566, 0.6359, 0.7082], ["O", 0.8549, 0.4611, 0.7098], ["Tm", 0.7124, 0.7782, 0.8749], ["Tm", 0.4009, 0.109, 0.6886], ["O", 0.2422, 0.0565, 0.7845], ["Tm", 0.1535, 0.719, 0.6824], ["Tm", 0.9325, 0.6138, 0.7465], ["O", 0.8332, 0.1596, 0.6513], ["O", 0.8965, 0.2346, 0.8581], ["Tm", 0.51, 0.1726, 0.937], ["O", 0.6967, 0.9526, 0.9001], ["O", 0.5974, 0.6654, 0.7816], ["Tm", 0.6321, 0.5294, 0.9321], ["Tm", 0.8425, 0.0846, 0.7398], ["Tm", 0.2294, 0.2312, 0.9329], ["Tm", 0.8333, 0.968, 0.9382], ["Tm", 0.3107, 0.2709, 0.8068], ["Tm", 0.1245, 0.1746, 0.6838], ["O", 0.251, 0.1351, 0.7132], ["O", 0.3166, 0.1767, 0.6532], ["O", 0.637, 0.0612, 0.8246], ["O", 0.4433, 0.2988, 0.9121], ["O", 0.0211, 0.5884, 0.903], ["O", 0.9134, 0.5578, 0.823], ["O", 0.3274, 0.6813, 0.9043], ["Tm", 0.8708, 0.1752, 0.8095], ["O", 0.81, 0.6525, 0.9647], ["O", 0.8288, 0.1484, 0.9602], ["Tm", 0.5189, 0.5146, 0.7488], ["O", 0.4877, 0.0151, 0.6525], ["O", 0.154, 0.5296, 0.8424], ["O", 0.385, 0.8138, 0.7934], ["Tm", 0.9206, 0.3396, 0.6821], ["O", 0.0154, 0.5263, 0.653], ["Tm", 0.5995, 0.8325, 0.8072], ["Tm", 0.4268, 0.0305, 0.8042], ["O", 0.1483, 0.3401, 0.6535], ["O", 0.6995, 0.3249, 0.8772], ["O", 0.9886, 0.9942, 0.6537], ["Tm", 0.1595, 0.5212, 0.933], ["O", 0.3395, 0.1633, 0.9641], ["Tm", 0.6789, 0.473, 0.6826], ["O", 0.6819, 0.3232, 0.6522], ["O", 0.0004, 0.5277, 0.963], ["O", 0.5277, 0.0688, 0.7604], ["Tm", 0.028, 0.9251, 0.8131], ["O", 0.3029, 0.3815, 0.7688], ["O", 0.4567, 0.013, 0.9003], ["O", 0.5439, 0.3029, 0.7124], ["O", 0.7121, 0.4844, 0.7619], ["O", 0.356, 0.5954, 0.7261], ["O", 0.0074, 0.7656, 0.7099], ["Tm", 0.738, 0.5918, 0.8056], ["O", 0.7411, 0.1673, 0.7092], ["O", 0.0622, 0.1449, 0.8193], ["O", 0.9073, 0.2825, 0.7671], ["Tm", 0.6618, 0.107, 0.8719], ["O", 0.3315, 0.6746, 0.9636], ["Tm", 0.6489, 0.0057, 0.6764], ["Tm", 0.8582, 0.8198, 0.6869], ["O", 0.1698, 0.8402, 0.9618], ["O", 0.5086, 0.506, 0.6548], ["Tm", 0.9881, 0.7124, 0.9358], ["Tm", 0.1332, 0.9592, 0.7406], ["Tm", 0.6817, 0.2783, 0.7432], ["O", 0.4817, 0.499, 0.9632], ["O", 0.834, 0.773, 0.9133], ["Tm", 0.4823, 0.6556, 0.6856], ["O", 0.6684, 0.8314, 0.6544], ["O", 0.3969, 0.1361, 0.8448], ["O", 0.8304, 0.6625, 0.653], ["O", 0.5448, 0.4011, 0.8162], ["Tm", 0.4176, 0.8331, 0.744], ["Tm", 0.4795, 0.8421, 0.9314], ["Tm", 0.5157, 0.3552, 0.8648], ["O", 0.6621, 0.3548, 0.9614], ["Tm", 0.1535, 0.4329, 0.7496], ["O", 0.4951, 0.9989, 0.9638], ["Tm", 0.3459, 0.5664, 0.8683], ["Tm", 0.9328, 0.4606, 0.8643], ["O", 0.7934, 0.9899, 0.7828], ["O", 0.9589, 0.9974, 0.718], ["O", 0.5921, 0.8682, 0.7137], ["O", 0.0276, 0.0225, 0.9616], ["O", 0.526, 0.7531, 0.8499], ["O", 0.1781, 0.3716, 0.9026]]}, "structure_after_r2scan": {"lattice_angstrom": [[9.228, 5.328, 0.0], [-9.228, 5.328, 0.0], [0.0, 0.0, 44.458]], "sites_fractional": [["Si", 0.0011, 0.5044, 0.6167], ["Si", 0.1666, 0.8367, 0.616], ["Si", 0.9972, 0.9971, 0.6166], ["Si", 0.1629, 0.334, 0.6172], ["Si", 0.334, 0.668, 0.6174], ["Si", 0.3301, 0.1675, 0.6161], ["Si", 0.4986, 0.4966, 0.6176], ["Si", 0.6669, 0.8289, 0.616], ["Si", 0.4955, 0.0001, 0.6158], ["Si", 0.662, 0.327, 0.6163], ["Si", 0.8327, 0.6645, 0.6157], ["Si", 0.8326, 0.165, 0.614], ["C", 0.168, 0.6688, 0.6027], ["C", 0.332, 0.002, 0.6018], ["C", 0.1629, 0.1664, 0.6028], ["C", 0.3323, 0.4997, 0.6035], ["C", 0.5006, 0.8338, 0.6031], ["C", 0.4984, 0.3319, 0.6024], ["C", 0.6651, 0.6635, 0.6023], ["C", 0.8319, 0.9969, 0.6019], ["C", 0.6644, 0.1638, 0.6017], ["C", 0.8309, 0.4967, 0.6028], ["C", 0.9984, 0.8323, 0.6021], ["C", 0.9987, 0.3356, 0.6023], ["Si", 0.167, 0.6668, 0.56], ["Si", 0.3332, 0.0005, 0.5596], ["Si", 0.1659, 0.1666, 0.5601], ["Si", 0.333, 0.4998, 0.5605], ["Si", 0.5001, 0.8333, 0.56], ["Si", 0.4997, 0.3332, 0.5599], ["Si", 0.6661, 0.6659, 0.5598], ["Si", 0.8331, 0.9989, 0.5595], ["Si", 0.6659, 0.1662, 0.5594], ["Si", 0.8328, 0.4991, 0.56], ["Si", 0.9997, 0.8333, 0.5597], ["Si", 0.0001, 0.3343, 0.5598], ["C", 0.1667, 0.5, 0.5457], ["C", 0.3333, 0.8333, 0.5457], ["C", 0.1667, 1.0, 0.5457], ["C", 0.3333, 0.3333, 0.5457], ["C", 0.5, 0.6667, 0.5457], ["C", 0.5, 0.1667, 0.5457], ["C", 0.6667, 0.5, 0.5457], ["C", 0.8333, 0.8333, 0.5457], ["C", 0.6667, 1.0, 0.5457], ["C", 0.8333, 0.3333, 0.5457], ["C", 0.0, 0.6667, 0.5457], ["C", 0.0, 0.1667, 0.5457], ["Si", 0.1667, 0.5, 0.5031], ["Si", 0.3333, 0.8333, 0.5031], ["Si", 0.1667, 1.0, 0.5031], ["Si", 0.3333, 0.3333, 0.5031], ["Si", 0.5, 0.6667, 0.5031], ["Si", 0.5, 0.1667, 0.5031], ["Si", 0.6667, 0.5, 0.5031], ["Si", 0.8333, 0.8333, 0.5031], ["Si", 0.6667, 1.0, 0.5031], ["Si", 0.8333, 0.3333, 0.5031], ["Si", 0.0, 0.6667, 0.5031], ["Si", 0.0, 0.1667, 0.5031], ["C", 0.1667, 0.6667, 0.489], ["C", 0.3333, 0.0, 0.489], ["C", 0.1667, 0.1667, 0.489], ["C", 0.3333, 0.5, 0.489], ["C", 0.5, 0.8333, 0.489], ["C", 0.5, 0.3333, 0.489], ["C", 0.6667, 0.6667, 0.489], ["C", 0.8333, 0.0, 0.489], ["C", 0.6667, 0.1667, 0.489], ["C", 0.8333, 0.5, 0.489], ["C", 0.0, 0.8333, 0.489], ["C", 0.0, 0.3333, 0.489], ["Si", 0.1667, 0.6667, 0.4465], ["Si", 0.3333, 0.0, 0.4465], ["Si", 0.1667, 0.1667, 0.4465], ["Si", 0.3333, 0.5, 0.4465], ["Si", 0.5, 0.8333, 0.4465], ["Si", 0.5, 0.3333, 0.4465], ["Si", 0.6667, 0.6667, 0.4465], ["Si", 0.8333, 0.0, 0.4465], ["Si", 0.6667, 0.1667, 0.4465], ["Si", 0.8333, 0.5, 0.4465], ["Si", 0.0, 0.8333, 0.4465], ["Si", 0.0, 0.3333, 0.4465], ["C", 1.0, 0.5, 0.4325], ["C", 0.1667, 0.8333, 0.4325], ["C", 0.0, 0.0, 0.4325], ["C", 0.1667, 0.3333, 0.4325], ["C", 0.3333, 0.6667, 0.4325], ["C", 0.3333, 0.1667, 0.4325], ["C", 0.5, 0.5, 0.4325], ["C", 0.6667, 0.8333, 0.4325], ["C", 0.5, 1.0, 0.4325], ["C", 0.6667, 0.3333, 0.4325], ["C", 0.8333, 0.6667, 0.4325], ["C", 0.8333, 0.1667, 0.4325], ["Si", 1.0, 0.5, 0.3899], ["Si", 0.1667, 0.8333, 0.3899], ["Si", 0.0, 0.0, 0.3899], ["Si", 0.1667, 0.3333, 0.3899], ["Si", 0.3333, 0.6667, 0.3899], ["Si", 0.3333, 0.1667, 0.3899], ["Si", 0.5, 0.5, 0.3899], ["Si", 0.6667, 0.8333, 0.3899], ["Si", 0.5, 1.0, 0.3899], ["Si", 0.6667, 0.3333, 0.3899], ["Si", 0.8333, 0.6667, 0.3899], ["Si", 0.8333, 0.1667, 0.3899], ["C", 0.1667, 0.6667, 0.3757], ["C", 0.3333, 0.0, 0.3757], ["C", 0.1667, 0.1667, 0.3757], ["C", 0.3333, 0.5, 0.3757], ["C", 0.5, 0.8333, 0.3757], ["C", 0.5, 0.3333, 0.3757], ["C", 0.6667, 0.6667, 0.3757], ["C", 0.8333, 0.0, 0.3757], ["C", 0.6667, 0.1667, 0.3757], ["C", 0.8333, 0.5, 0.3757], ["C", 0.0, 0.8333, 0.3757], ["C", 0.0, 0.3333, 0.3757], ["H", 0.1667, 0.6667, 0.3516], ["H", 0.3333, 0.0, 0.3516], ["H", 0.1667, 0.1667, 0.3516], ["H", 0.3333, 0.5, 0.3516], ["H", 0.5, 0.8333, 0.3516], ["H", 0.5, 0.3333, 0.3516], ["H", 0.6667, 0.6667, 0.3516], ["H", 0.8333, 0.0, 0.3516], ["H", 0.6667, 0.1667, 0.3516], ["H", 0.8333, 0.5, 0.3516], ["H", 0.0, 0.8333, 0.3516], ["H", 0.0, 0.3333, 0.3516], ["Si", 0.0015, 0.5035, 0.9994], ["Si", 0.1699, 0.8343, 0.9991], ["Si", 0.0104, 0.0046, 0.9991], ["Si", 0.1679, 0.3353, 0.9999], ["Si", 0.3328, 0.6671, 0.0009], ["Si", 0.339, 0.1656, 0.0016], ["Si", 0.4955, 0.4984, 0.0002], ["Si", 0.6646, 0.8295, 0.0005], ["Si", 0.5001, 0.9973, 0.0016], ["Si", 0.6703, 0.3398, 0.9997], ["Si", 0.8307, 0.6644, 0.0016], ["Si", 0.8331, 0.1633, 0.9966], ["C", 0.1675, 0.6679, 0.0144], ["C", 0.3342, 0.9981, 0.015], ["C", 0.172, 0.1698, 0.0141], ["C", 0.3322, 0.5005, 0.0146], ["C", 0.5013, 0.8323, 0.0149], ["C", 0.5024, 0.3352, 0.0145], ["C", 0.6641, 0.6646, 0.0145], ["C", 0.8363, 0.9986, 0.0124], ["C", 0.6689, 0.1688, 0.0126], ["C", 0.8355, 0.5008, 0.0147], ["C", 0.0015, 0.834, 0.0133], ["C", 0.9984, 0.3324, 0.0124], ["Si", 0.1666, 0.6669, 0.0565], ["Si", 0.333, 0.9991, 0.057], ["Si", 0.1675, 0.1673, 0.0566], ["Si", 0.3329, 0.4999, 0.0567], ["Si", 0.5001, 0.8328, 0.057], ["Si", 0.5006, 0.3338, 0.0567], ["Si", 0.6658, 0.6662, 0.0568], ["Si", 0.8341, 0.9998, 0.0558], ["Si", 0.6677, 0.1676, 0.0559], ["Si", 0.8337, 0.4996, 0.0568], ["Si", 0.0004, 0.8336, 0.0562], ["Si", 0.9992, 0.3329, 0.0557], ["C", 0.1667, 0.5, 0.0707], ["C", 0.3333, 0.8333, 0.0707], ["C", 0.1667, 1.0, 0.0707], ["C", 0.3333, 0.3333, 0.0707], ["C", 0.5, 0.6667, 0.0707], ["C", 0.5, 0.1667, 0.0707], ["C", 0.6667, 0.5, 0.0707], ["C", 0.8333, 0.8333, 0.0707], ["C", 0.6667, 1.0, 0.0707], ["C", 0.8333, 0.3333, 0.0707], ["C", 0.0, 0.6667, 0.0707], ["C", 0.0, 0.1667, 0.0707], ["Si", 0.1667, 0.5, 0.1133], ["Si", 0.3333, 0.8333, 0.1133], ["Si", 0.1667, 1.0, 0.1133], ["Si", 0.3333, 0.3333, 0.1133], ["Si", 0.5, 0.6667, 0.1133], ["Si", 0.5, 0.1667, 0.1133], ["Si", 0.6667, 0.5, 0.1133], ["Si", 0.8333, 0.8333, 0.1133], ["Si", 0.6667, 1.0, 0.1133], ["Si", 0.8333, 0.3333, 0.1133], ["Si", 0.0, 0.6667, 0.1133], ["Si", 0.0, 0.1667, 0.1133], ["C", 0.1667, 0.6667, 0.1275], ["C", 0.3333, 0.0, 0.1275], ["C", 0.1667, 0.1667, 0.1275], ["C", 0.3333, 0.5, 0.1275], ["C", 0.5, 0.8333, 0.1275], ["C", 0.5, 0.3333, 0.1275], ["C", 0.6667, 0.6667, 0.1275], ["C", 0.8333, 0.0, 0.1275], ["C", 0.6667, 0.1667, 0.1275], ["C", 0.8333, 0.5, 0.1275], ["C", 0.0, 0.8333, 0.1275], ["C", 0.0, 0.3333, 0.1275], ["Si", 0.1667, 0.6667, 0.1699], ["Si", 0.3333, 0.0, 0.1699], ["Si", 0.1667, 0.1667, 0.1699], ["Si", 0.3333, 0.5, 0.1699], ["Si", 0.5, 0.8333, 0.1699], ["Si", 0.5, 0.3333, 0.1699], ["Si", 0.6667, 0.6667, 0.1699], ["Si", 0.8333, 0.0, 0.1699], ["Si", 0.6667, 0.1667, 0.1699], ["Si", 0.8333, 0.5, 0.1699], ["Si", 0.0, 0.8333, 0.1699], ["Si", 0.0, 0.3333, 0.1699], ["C", 1.0, 0.5, 0.1839], ["C", 0.1667, 0.8333, 0.1839], ["C", 0.0, 0.0, 0.1839], ["C", 0.1667, 0.3333, 0.1839], ["C", 0.3333, 0.6667, 0.1839], ["C", 0.3333, 0.1667, 0.1839], ["C", 0.5, 0.5, 0.1839], ["C", 0.6667, 0.8333, 0.1839], ["C", 0.5, 1.0, 0.1839], ["C", 0.6667, 0.3333, 0.1839], ["C", 0.8333, 0.6667, 0.1839], ["C", 0.8333, 0.1667, 0.1839], ["Si", 1.0, 0.5, 0.2265], ["Si", 0.1667, 0.8333, 0.2265], ["Si", 0.0, 0.0, 0.2265], ["Si", 0.1667, 0.3333, 0.2265], ["Si", 0.3333, 0.6667, 0.2265], ["Si", 0.3333, 0.1667, 0.2265], ["Si", 0.5, 0.5, 0.2265], ["Si", 0.6667, 0.8333, 0.2265], ["Si", 0.5, 1.0, 0.2265], ["Si", 0.6667, 0.3333, 0.2265], ["Si", 0.8333, 0.6667, 0.2265], ["Si", 0.8333, 0.1667, 0.2265], ["C", 0.1667, 0.6667, 0.2407], ["C", 0.3333, 0.0, 0.2407], ["C", 0.1667, 0.1667, 0.2407], ["C", 0.3333, 0.5, 0.2407], ["C", 0.5, 0.8333, 0.2407], ["C", 0.5, 0.3333, 0.2407], ["C", 0.6667, 0.6667, 0.2407], ["C", 0.8333, 0.0, 0.2407], ["C", 0.6667, 0.1667, 0.2407], ["C", 0.8333, 0.5, 0.2407], ["C", 0.0, 0.8333, 0.2407], ["C", 0.0, 0.3333, 0.2407], ["H", 0.1667, 0.6667, 0.2648], ["H", 0.3333, 0.0, 0.2648], ["H", 0.1667, 0.1667, 0.2648], ["H", 0.3333, 0.5, 0.2648], ["H", 0.5, 0.8333, 0.2648], ["H", 0.5, 0.3333, 0.2648], ["H", 0.6667, 0.6667, 0.2648], ["H", 0.8333, 0.0, 0.2648], ["H", 0.6667, 0.1667, 0.2648], ["H", 0.8333, 0.5, 0.2648], ["H", 0.0, 0.8333, 0.2648], ["H", 0.0, 0.3333, 0.2648], ["O", 0.1721, 0.8474, 0.6523], ["O", 0.1585, 0.0613, 0.8911], ["O", 0.3421, 0.6787, 0.6547], ["Tm", 0.1719, 0.6576, 0.813], ["Tm", 0.2834, 0.9604, 0.8774], ["O", 0.0693, 0.2718, 0.7137], ["O", 0.3293, 0.9061, 0.7137], ["O", 0.5867, 0.5473, 0.8849], ["O", 0.205, 0.8589, 0.834], ["O", 0.14, 0.5947, 0.7662], ["O", 0.3307, 0.3343, 0.8499], ["O", 0.6549, 0.8216, 0.9628], ["O", 0.0172, 0.7985, 0.7735], ["Tm", 0.114, 0.2091, 0.8659], ["O", 0.8357, 0.7853, 0.832], ["O", 0.1732, 0.34, 0.963], ["O", 0.6745, 0.6211, 0.7075], ["O", 0.901, 0.452, 0.712], ["Tm", 0.73, 0.7686, 0.8745], ["Tm", 0.4452, 0.1399, 0.6866], ["O", 0.277, 0.0617, 0.7849], ["Tm", 0.1853, 0.7155, 0.6829], ["Tm", 0.9675, 0.6117, 0.7482], ["O", 0.8318, 0.1577, 0.6508], ["O", 0.9095, 0.2153, 0.858], ["Tm", 0.5259, 0.1657, 0.9385], ["O", 0.7059, 0.9392, 0.8993], ["O", 0.6283, 0.6413, 0.7813], ["Tm", 0.6381, 0.5197, 0.9334], ["Tm", 0.8645, 0.0661, 0.7388], ["Tm", 0.2356, 0.2158, 0.934], ["Tm", 0.8398, 0.9617, 0.9384], ["Tm", 0.3281, 0.2723, 0.8035], ["Tm", 0.1487, 0.1646, 0.6829], ["O", 0.2898, 0.1497, 0.7133], ["O", 0.3227, 0.1704, 0.653], ["O", 0.6601, 0.0385, 0.8235], ["O", 0.4535, 0.2861, 0.9124], ["O", 0.0475, 0.5869, 0.9025], ["O", 0.9388, 0.5493, 0.8254], ["O", 0.3531, 0.6601, 0.9052], ["Tm", 0.8889, 0.1587, 0.809], ["O", 0.8161, 0.65, 0.9651], ["O", 0.8265, 0.1404, 0.96], ["Tm", 0.5659, 0.4872, 0.7471], ["O", 0.4915, 0.0055, 0.6533], ["O", 0.1745, 0.5083, 0.8433], ["O", 0.4097, 0.8038, 0.7919], ["Tm", 0.9585, 0.3279, 0.6815], ["O", 0.0081, 0.5172, 0.6541], ["Tm", 0.6215, 0.8118, 0.8052], ["Tm", 0.4524, 0.0201, 0.8051], ["O", 0.1457, 0.3296, 0.654], ["O", 0.722, 0.3145, 0.8799], ["O", 0.9901, 0.9902, 0.6539], ["Tm", 0.1724, 0.5105, 0.9334], ["O", 0.3525, 0.1601, 0.9649], ["Tm", 0.7441, 0.48, 0.684], ["O", 0.6514, 0.309, 0.6534], ["O", 0.0075, 0.5214, 0.9627], ["O", 0.5606, 0.0637, 0.7609], ["Tm", 0.0527, 0.9175, 0.8123], ["O", 0.34, 0.3937, 0.7647], ["O", 0.4688, 0.9938, 0.9038], ["O", 0.5904, 0.3211, 0.7156], ["O", 0.7533, 0.4746, 0.7647], ["O", 0.3274, 0.6136, 0.7174], ["O", 0.0248, 0.7531, 0.7094], ["Tm", 0.7538, 0.5687, 0.8084], ["O", 0.7682, 0.1599, 0.7086], ["O", 0.0865, 0.1383, 0.8178], ["O", 0.922, 0.2659, 0.7664], ["Tm", 0.6638, 0.091, 0.8708], ["O", 0.3327, 0.6697, 0.9641], ["Tm", 0.658, 0.9968, 0.6761], ["Tm", 0.877, 0.8152, 0.6874], ["O", 0.1694, 0.8365, 0.9624], ["O", 0.5035, 0.4973, 0.6543], ["Tm", 0.995, 0.6987, 0.9363], ["Tm", 0.1728, 0.9617, 0.7388], ["Tm", 0.7251, 0.2698, 0.7449], ["O", 0.4854, 0.494, 0.9634], ["O", 0.844, 0.7647, 0.9137], ["Tm", 0.4957, 0.6471, 0.6841], ["O", 0.6697, 0.8226, 0.6541], ["O", 0.4556, 0.1056, 0.8507], ["O", 0.8343, 0.6611, 0.6525], ["O", 0.5585, 0.3682, 0.8156], ["Tm", 0.4412, 0.8354, 0.7426], ["Tm", 0.4898, 0.8318, 0.9328], ["Tm", 0.5316, 0.3326, 0.866], ["O", 0.6694, 0.3549, 0.9622], ["Tm", 0.1788, 0.4334, 0.7469], ["O", 0.496, 0.9879, 0.9649], ["Tm", 0.3683, 0.5457, 0.8691], ["Tm", 0.9536, 0.4437, 0.8658], ["O", 0.8223, 0.9738, 0.7822], ["O", 0.9946, 0.9914, 0.7178], ["O", 0.6224, 0.8623, 0.7151], ["O", 0.0354, 0.0235, 0.9618], ["O", 0.5416, 0.7298, 0.8476], ["O", 0.1876, 0.3547, 0.9023]]}, "definitions": "The barrier for holes is the channel's valence edge less the insulator's, and that for electrons is the insulator's conduction edge less the channel's. By our own rule, the glass's valence edge passes over one filled level for every 20 anions, which in oxides usually puts it 0.2 to 0.7 eV under the highest, and with nitrogen can put it further. Its conduction edge passes over up to as many empty levels that are spread over fewer than ten atoms.", "run_times": ["r²SCAN and HSE06 on the channel's crystal in our DFT code (8 atoms): 8 s on 16 vCPUs (Intel Xeon).", "melt, quench and vibrations of the glass with PET-MAD, 6 runs (100 atoms): 1,040 to 2,305 s each on 4 vCPUs (AMD EPYC, Intel Xeon).", "r²SCAN relaxation of the glass in our DFT code, 6 runs (100 atoms): 101 to 878 s each on 16 vCPUs (AMD EPYC, Intel Xeon).", "levels of the glass in our DFT code, once with HSE06 and twice with dielectric-dependent PBE0, 6 runs (100 atoms): 205 to 472 s each on 16 vCPUs (AMD EPYC, Intel Xeon).", "melt and quench of the insulator on the channel with PET-MAD, 10 runs (270 atoms): 822 to 1,929 s each on 16 vCPUs (AMD EPYC, Intel Xeon).", "r²SCAN relaxation of the stack in our DFT code, 10 runs (366 atoms): 177 to 464 s each on 16 vCPUs (AMD EPYC, Intel Xeon)."]}